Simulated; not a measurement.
{"material": "amorphous Si₈₂N₁₈ at 2.577 g/cm³", "family": "covalent amorphous films", "design": {"base": "Si", "second": "N", "second_percent": 18, "third": null, "third_percent": 0, "fourth": null, "fourth_percent": 0, "packing": 104}, "nominal_atomic_percent": {"N": 18.0, "Si": 82.0}, "method": "One cell of this glass, which learned potentials quenched from the melt and DFT then relaxed. One cell's values scatter about the glass's. Springs hindered gas molecules from forming while it was hot, and where there is Si they also hinder any O from bonding to C or H. The density is an input. So fast a quench leaves far more dangling bonds than a real film has, and the composition may really crystallise or unmix. VASP then calculated the cells in r²SCAN+rVV10 at one k-point, without spin. A cell counts as relaxed if no force is over 0.15 eV/Å. A learned potential proposes how the ions follow a strain or a field, and directions in which it slides are pinned. That can leave one cell's modulus a fifth too high. The moduli are Voigt's averages, an upper bound. Neighbours are counted within 0.4 Å of the sum of their covalent radii but not across four-membered rings, and their means are over the atoms other than hydrogen. The mean bond length averages each kind of bond's median, and leaves out bonds to hydrogen. The formation energy is from the elements' crystals and molecules, whose runs had their own cutoff and k-meshes, with no correction. The electrons' responses are plain r²SCAN's. The spectrum is of independent electrons on a finer mesh, with the empty bands raised by HSE06's shift. The index is at 633 nm, from ε∞ in a finite field, with that spectrum's dispersion. A defect's absorption can pull a cell's index below √ε∞.", "check_against_measurements": {"summary": "Against measurements on deposited films, at their measured densities, this method's mean error, and its root-mean-square error in a change, were: Young's modulus 15% high and 31% (9 cases, and 4 with no value); index 31% high and 76% (10 cases, and 7 with no value); dielectric constant κ 4% low and 23% (13 cases, and 1 with no value). Over amorphous materials of all sorts, they were 1% high and 2% for 50 bond lengths, and 1% high and 13% for 53 coordination numbers. The index did no better than predicting no change. No formation energy or thermal conductivity was compared.", "properties": {"Young's modulus": {"bar": "missed, with an error in a change of 31%, against a bar of 22% and 143% for predicting no change", "least_change_taken_as_resolved": "37%"}, "dielectric constant κ": {"bar": "missed, with an error in a change of 23%, against a bar of 15% and 40% for predicting no change", "least_change_taken_as_resolved": "27%"}, "mean bond length": {"bar": "missed, with an error in a change of 2.7% among films, against a bar of 2% and 22% for predicting no change", "least_change_taken_as_resolved": "4%"}, "mean coordination number": {"bar": "missed, with an error in a change of 13% (15% among films), against a bar of 10% and 69% for predicting no change", "least_change_taken_as_resolved": "17%"}}, "failed": {"refractive index": "an error in a change of 76%, against a bar of 3.5% and 18% for predicting no change"}}, "atoms_in_the_cell": {"N": 18, "Si": 82}, "density_g_per_cm3": 2.577, "youngs_modulus_gpa": 136.417, "mean_coordination": 3.82, "mean_bond_length_angstrom": 2.189, "formation_energy_ev_per_atom": -0.088, "pressure_gpa": 1.102, "bulk_modulus_gpa": 94.135, "shear_modulus_gpa": 54.2, "failures": [], "structure_from_the_learned_potential": {"cubic_cell_side_angstrom": 11.808, "positions_angstrom": {"N": [[0.803, 1.965, 8.592], [3.939, 10.588, 5.7], [10.04, 9.063, 1.412], [2.978, 10.459, 10.928], [10.592, 1.123, 6.743], [1.612, 11.742, 6.829], [0.735, 10.165, 9.036], [1.98, 3.073, 10.951], [3.394, 10.361, 8.249], [0.998, 2.204, 5.634], [10.866, 0.051, 1.052], [5.381, 8.803, 4.223], [11.281, 2.748, 0.173], [0.46, 9.612, 11.753], [10.512, 3.371, 5.007], [3.389, 1.064, 9.66], [0.956, 0.473, 10.913], [10.879, 0.429, 4.021]], "Si": [[0.529, 1.256, 7.028], [2.041, 0.93, 2.399], [9.31, 1.66, 7.843], [1.291, 10.608, 10.653], [10.049, 6.109, 7.326], [10.168, 1.615, 5.105], [10.635, 2.967, 1.804], [3.313, 3.688, 0.102], [1.386, 6.699, 8.278], [8.266, 2.367, 11.13], [6.729, 10.676, 7.537], [11.079, 7.493, 5.772], [10.81, 8.819, 2.964], [6.246, 10.944, 9.853], [3.272, 7.419, 11.51], [3.894, 11.184, 9.667], [0.39, 3.807, 5.333], [6.403, 3.453, 2.232], [11.253, 1.073, 11.475], [9.897, 6.376, 11.075], [8.672, 4.497, 10.253], [10.149, 9.534, 6.412], [9.524, 0.796, 9.992], [10.067, 6.599, 3.729], [7.964, 6.953, 2.595], [6.269, 1.351, 10.622], [0.154, 3.607, 8.752], [2.759, 10.544, 2.61], [10.189, 10.654, 4.327], [4.842, 7.543, 7.904], [9.684, 3.962, 8.206], [7.534, 11.793, 1.544], [7.194, 3.78, 4.408], [1.764, 10.247, 7.663], [1.357, 8.656, 2.783], [7.776, 1.566, 4.84], [11.378, 5.143, 2.406], [4.581, 10.346, 4.116], [7.901, 6.868, 7.396], [11.497, 0.897, 2.47], [6.642, 5.512, 1.242], [6.591, 5.452, 10.631], [8.313, 2.234, 1.627], [7.09, 4.787, 6.562], [7.998, 10.655, 3.499], [7.239, 9.072, 10.956], [10.912, 9.517, 8.736], [10.702, 10.246, 0.38], [1.524, 4.687, 7.191], [7.094, 1.134, 6.966], [2.75, 5.626, 1.266], [4.831, 2.004, 6.976], [5.189, 8.486, 0.527], [4.192, 2.371, 1.877], [6.189, 0.31, 3.603], [9.284, 4.615, 4.858], [6.758, 7.401, 9.343], [4.606, 9.831, 7.142], [8.817, 8.028, 0.712], [1.607, 5.069, 3.596], [3.423, 3.567, 3.929], [11.024, 7.179, 9.139], [4.638, 2.233, 9.24], [4.534, 4.45, 10.073], [3.391, 6.469, 9.396], [3.91, 10.414, 0.61], [3.763, 4.064, 6.246], [4.76, 6.631, 1.95], [7.115, 8.64, 4.091], [1.827, 1.627, 9.986], [1.202, 8.113, 0.502], [0.449, 3.9, 11.074], [2.276, 1.683, 4.547], [2.256, 7.244, 4.417], [3.216, 0.322, 6.113], [0.122, 5.994, 0.333], [5.34, 0.511, 0.842], [4.593, 7.225, 4.207], [5.12, 5.975, 6.16], [9.325, 10.314, 10.279], [1.46, 8.147, 6.453], [7.902, 8.956, 6.367]]}}, "structure_relaxed_by_dft": {"cubic_cell_side_angstrom": 11.808, "positions_angstrom": {"N": [[0.825, 2.005, 8.571], [3.96, 10.596, 5.698], [10.032, 9.076, 1.403], [2.976, 10.453, 10.906], [10.625, 1.17, 6.722], [1.642, 11.758, 6.835], [0.719, 10.124, 9.026], [1.987, 3.076, 10.941], [3.38, 10.377, 8.232], [1.072, 2.207, 5.631], [10.889, 0.073, 1.03], [5.41, 8.846, 4.17], [11.315, 2.766, 0.159], [0.437, 9.635, 11.75], [10.614, 3.376, 4.89], [3.402, 1.077, 9.638], [0.976, 0.479, 10.883], [10.927, 0.422, 4.007]], "Si": [[0.557, 1.271, 7.019], [2.085, 0.958, 2.461], [9.344, 1.664, 7.855], [1.285, 10.604, 10.64], [9.7, 5.924, 7.05], [10.202, 1.624, 5.073], [10.655, 2.973, 1.794], [3.323, 3.661, 0.114], [1.204, 6.706, 8.228], [8.268, 2.366, 11.159], [6.736, 10.608, 7.574], [11.061, 7.42, 5.792], [10.844, 8.85, 2.94], [6.227, 10.95, 9.866], [3.149, 7.402, 11.482], [3.895, 11.198, 9.653], [0.488, 3.786, 5.269], [6.482, 3.431, 2.378], [11.273, 1.09, 11.444], [9.818, 6.383, 11.055], [8.621, 4.488, 10.279], [10.14, 9.491, 6.416], [9.547, 0.821, 9.986], [10.136, 6.654, 3.666], [7.993, 6.96, 2.625], [6.282, 1.346, 10.646], [0.181, 3.655, 8.714], [2.792, 10.562, 2.587], [10.213, 10.65, 4.322], [4.723, 7.573, 8.003], [9.682, 3.943, 8.275], [7.574, 11.77, 1.537], [7.25, 3.748, 4.617], [1.748, 10.242, 7.65], [1.382, 8.687, 2.745], [7.807, 1.489, 4.883], [11.397, 5.173, 2.35], [4.615, 10.39, 4.112], [7.543, 6.778, 7.393], [11.54, 0.911, 2.446], [6.675, 5.47, 1.333], [6.544, 5.443, 10.713], [8.355, 2.214, 1.651], [6.662, 4.326, 6.838], [8.016, 10.692, 3.525], [7.242, 9.104, 10.982], [10.877, 9.517, 8.733], [10.676, 10.268, 0.361], [1.571, 4.738, 7.149], [7.16, 1.036, 7.013], [2.812, 5.611, 1.264], [4.939, 1.983, 7.041], [5.124, 8.394, 0.468], [4.263, 2.334, 1.83], [6.199, 0.338, 3.601], [9.407, 4.673, 4.944], [6.636, 7.409, 9.455], [4.598, 9.824, 7.149], [8.784, 8.041, 0.711], [1.718, 5.186, 3.467], [3.517, 3.665, 3.956], [10.747, 7.134, 8.978], [4.664, 2.264, 9.292], [4.497, 4.479, 10.091], [3.211, 6.419, 9.387], [3.921, 10.369, 0.587], [3.977, 4.14, 6.257], [4.79, 6.601, 1.987], [7.149, 8.67, 4.118], [1.842, 1.642, 9.963], [1.14, 8.119, 0.47], [0.465, 3.915, 11.048], [2.397, 1.736, 4.583], [2.285, 7.322, 4.422], [3.25, 0.325, 6.147], [0.064, 6.014, 0.248], [5.361, 0.459, 0.819], [4.616, 7.278, 4.189], [5.298, 6.202, 6.191], [9.304, 10.344, 10.25], [1.414, 8.173, 6.444], [7.887, 8.886, 6.399]]}}, "run_times": ["melt and quenches on learned NEPs in LAMMPS, and an anneal on PET-MAD-S 1.6, 6 runs (100 atoms): 3,034 to 4,625 s each on 4 vCPUs (AMD EPYC, Intel Xeon).", "r²SCAN+rVV10 relaxation in VASP, 6 runs (100 atoms): 512 to 1,360 s each on 16 vCPUs (AMD EPYC, Intel Xeon).", "r²SCAN response to a field in VASP, 3 runs (100 atoms): 1,506 to 3,460 s each on 16 vCPUs (AMD EPYC).", "r²SCAN+rVV10 force constants in VASP, 3 runs (100 atoms): 693 to 1,077 s each on 16 vCPUs (AMD EPYC).", "r²SCAN+rVV10 elastic constants in VASP, 6 runs (100 atoms): 683 to 1,356 s each on 16 vCPUs (AMD EPYC, Intel Xeon).", "HSE06 levels in VASP, 4 runs (100 atoms): 56 to 101 s each on 16 vCPUs (AMD EPYC, Intel Xeon).", "r²SCAN optical spectrum in VASP, 4 runs (100 atoms): 505 to 864 s each on 16 vCPUs (AMD EPYC, Intel Xeon).", "r²SCAN response to a field in VASP, with no result: 42 s on 16 vCPUs (Intel Xeon)."]}